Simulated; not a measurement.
{"formula": "La5Mg4Al", "space_group": "P4/mmm", "property": "magnetic ground state among collinear orders", "method": {"name": "r²SCAN", "program": "dft", "known_error": "On metals with no moment on V to Ni or in an f shell in our tests, it told rightly whether a magnet has a net moment or is an antiferromagnet in 4 of 7, gave moments to 7 of 18 that have no magnetic order, and made weak magnets' moments several times too large. Its competing phases and elements may have used any of our builds. Put on one zero, their energies agreed within 0.13 meV per atom in nine of ten, but about one magnetic run in fifty ended in another state."}, "notes": ["The moments are spins alone, and a site's is that within a sphere whose radius is about 0.4 of its atom's shortest bond.", "A label such as La1 counts that element's sites, in the structure's order."], "caution": "Some of these results are doubtful; see the notes after them.", "structure": {"cell": {"a": 3.915, "c": 20.087}, "sites": [["La", "1a", 0, 0, 0], ["La", "2g", 0, 0, 0.2039], ["La", "2g", 0, 0, 0.4101], ["Mg", "2h", 0.5, 0.5, 0.1016], ["Mg", "2h", 0.5, 0.5, 0.3047], ["Al", "1d", 0.5, 0.5, 0.5]], "relaxed_in": "r²SCAN", "starting_structure": "a calculated one from the Alexandria database"}, "values": {"magnetic_order": "ferromagnetic", "kind_of_order_is_decided_in_this_method": false, "net_moment_μB_per_formula_unit": 0.44, "magnetisation_T": 0.017, "site_moments_μB": {"La1": -0.13, "La2": 0.13}, "spin_polarisation_at_fermi_level_percent": -1, "list_of_orders": [{"order": "parallel spins", "energy_meV_per_magnetic_atom": 0}, {"order": "no moments", "energy_meV_per_magnetic_atom": 6.7}]}, "ground_state": {"method": "r²SCAN", "program": "dft", "energy_above_hull_meV_per_atom": 17}, "notes_on_the_results": {"notes": ["By their coarse meshes of k-points, the list's energies can be several meV off.", "The polarisation is averaged over about 0.1 eV, and is negative since it favours the minority spin.", "The magnetic order is undecided, since a rougher run with opposed spins, which are slight within the atomic spheres, ended near or below parallel spins and wasn't followed up. The values are for the lowest of the other states. DFT often gives a metal weak moments that the real one lacks, so this one's may not be real.", "No state is clearly lower than this one, of those found from seven collinear starts. The list's distances and energies, per magnetic atom, are from rougher runs with fewer k-points, on the structure relaxed from parallel spins. With the full k-points, and relaxed only where that promised a gain, the best other state lies 5.7 meV per magnetic atom higher. One rougher run, whose opposed spins are slight within the atomic spheres, ended 3.8 meV per magnetic atom above parallel spins, and isn't counted among the other states. So parallel spins may lead by less or not at all. The atoms that count as magnetic here are 3/5 of the La."]}}